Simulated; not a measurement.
{"formula": "Ba4Pd3ThO12", "space_group": "R-3m", "property": "band gap", "method": {"name": "HSE06, without phonons or spin–orbit coupling, but for the values that name the coupling", "program": "dft", "known_error": "We have no test on such crystals, and in our tests on nine compounds of Pd, Pt or Ir without moments, none an oxide, fluoride or chloride, HSE06 missed the measured gap by 0.3 eV on average, either way."}, "notes": ["If this gap lies between the filled and the empty d levels of Pd, excitations within that shell can absorb light far below it.", "HSE06's band edges were sought on its k-mesh, at points where the ground state's bands lie at or near their edges, and where its own levels pointed to a narrower gap. So a place that symmetry doesn't fix is usually taken from those bands, and is only rough.", "The change that spin–orbit coupling makes to the gap is from HSE06 made self-consistent with it.", "Coordinates of k are in the reciprocal axes of the conventional cell."], "structure": {"cell": {"a": 5.87, "c": 30.585}, "sites": [["Ba", "6c", 0, 0, 0.2217], ["Ba", "6c", 0, 0, 0.3705], ["Pd", "3a", 0, 0, 0], ["Pd", "6c", 0, 0, 0.0861], ["Th", "3b", 0, 0, 0.5], ["O", "18h", 0.1525, 0.8475, 0.9579], ["O", "18h", 0.1592, 0.8408, 0.1221]], "relaxed_in": "r²SCAN", "starting_structure": "a guess, made by putting other elements into another crystal's structure, and relaxing or resizing it with learned potentials"}, "values": {"band_gap_eV": 3.55, "gap_type": "indirect", "valence_top_at": "zone-boundary point k = (0, 0.5, 1)", "conduction_bottom_at": "Γ", "least_direct_gap_eV": 3.61, "least_direct_gap_at": "near k = (0, 0.36, 1.25)", "band_gap_with_spin_orbit_eV": 3.51, "least_direct_gap_with_spin_orbit_eV": 3.58}, "ground_state": {"method": "r²SCAN", "program": "dft", "energy_above_hull_meV_per_atom": 4, "band_gap_eV": 2.19, "band_gap_with_spin_orbit_eV": 2.16, "magnetic_order": "none"}, "run_times": {"this_property": ["HSE06 single point with band energies, 2 runs (20 atoms): 19 s (16 k-points, bands at 1 k-point) and 21 s (32 k-points, bands at 3 k-points) on 16 vCPUs.", "HSE06+SOC single point with band energies (20 atoms, 16 k-points, bands at 1 k-point): 88 s on 32 vCPUs (Intel Xeon).", "Together these used 58 vCPU-minutes."]}}